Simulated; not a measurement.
{"formula": "Sc3PdPt2In3", "space_group": "P-62m", "property": "surface energy and work function", "of": {"face": "(1 1 -2 1)", "terminations": ["2 Pt, with 2 Sc at 0.25 Å beneath it as cut", "Pd, with In at 0.11 Å beneath it as cut"]}, "method": {"name": "r²SCAN on a slab", "program": "dft", "known_error": "In our r²SCAN tests, work functions were 0.2 eV too low on average and up to 0.7 (37 faces of 16 crystals), and five elements' mean surface energies within 21% of measurement; compounds' are untested."}, "notes": ["The surface stress is rough: in our test on one face of a metal, it went from 0.8 to 1.9 N/m with the mesh and the thickness.", "The cut breaks 13.3 Sc–In (3.02 to 3.21 Å), 8.8 Sc–Pt (2.89 Å), 4.4 Pd–In (2.69 Å), 4.4 Sc–Sc (3.45 Å), 2.9 Pt–In (2.80 Å), 2.9 Pt–Pt (3.45 Å) and 1.5 Sc–Pd (3.07 Å) bonds per nm², for the two new faces together.", "The slab's two sides differ, so its energy and stress are their means, and any pair of numbers is in the order of the terminations.", "The slab is bare and stoichiometric. A learned potential (PET-OMat) chose its cut and starting positions, from which r²SCAN relaxed it, with its middle held. A reconstruction may have been missed, and no other thickness was tried.", "The values leave out spin–orbit coupling."], "values": {"mean_surface_energy_J_per_m2": 1.24, "work_function_eV": [3.97, 4.23], "mean_tensile_surface_stress_averaged_over_directions_N_per_m": 1.2, "outer_atoms_move_out_from_slab_middle_A": [{"Pt": -0.31}, {"Pd": -0.13}]}, "structure": {"cell": {"a": 7.616, "c": 3.453}, "sites": [["Sc", "3f", 0.403, 0, 0], ["Pd", "1a", 0, 0, 0], ["Pt", "2d", "1/3", "2/3", 0.5], ["In", "3g", 0.7285, 0, 0.5]], "relaxed_in": "r²SCAN", "starting_structure": "a calculated one from the Open Quantum Materials Database", "slab": {"atoms": 45, "thickness_A": 12.8, "surface_cell": {"a": 8.36, "b": 8.36, "gamma": 104.1}}}, "ground_state": {"method": "r²SCAN", "program": "dft", "energy_above_hull_meV_per_atom": 0, "magnetic_order": "none"}, "notes_on_the_results": {"notes": ["Another cut of this face gives 1.31 J/m², as the mean of its two sides."]}, "run_times": {"this_property": ["The learned potential PET-OMat, first guess at the structure, which DFT may not use (9 atoms): 11 s on 4 vCPUs (AMD EPYC).", "The learned potential PET-OMat, screening and relaxations of candidate slabs, 3 runs (at most 112 atoms): from 48 s (1 face) to 5.1 min (10 faces) on 16 vCPUs (AMD EPYC), summing to 7.0 min.", "r²SCAN relaxation in a fixed cell, 6 runs (cell with vacuum): from 48 s (18 atoms, 55 k-points, 5 steps) to 6.8 min (90 atoms, 15 k-points, 5 steps) on 16 vCPUs (Intel Xeon), summing to 16 min.", "r²SCAN single point, 8 runs: from 84 s (27 atoms, 80 k-points, cell with vacuum) to 4.2 min (90 atoms, 28 k-points, cell with vacuum) on 16 vCPUs, summing to 21 min.", "r²SCAN single point, 3 runs (9 atoms): from 2.1 min (1,280 k-points) to 2.4 min (1,274 k-points) on 4 vCPUs (Intel Xeon), summing to 6.7 min.", "Together these used 12 vCPU-hours.", "These runs were for 6 cuts of its faces together."]}}